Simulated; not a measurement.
{"formula": "In7Te10", "space_group": "R32", "property": "Seebeck coefficient against doping and temperature", "of": {"carriers": "electrons"}, "method": {"name": "Boltzmann equation at a constant relaxation time, on r²SCAN's bands with spin–orbit coupling and without rVV10", "program": "The DFT code and BoltzTraP2 26.3.1", "known_error": "In our only tests with gaps over 1 eV in r²SCAN, on three oxides and TiCoSb, whose gaps reach 2.2 eV, it fell short of all 14 measured coefficients, typically by a third. Our checks add no k-points between the lines that a note describes, so a value can occasionally be off by several times what they show, above all where many bands cross near an edge, as in a supercell."}, "notes": ["Each mass is that of one parabolic band with as many electrons and the same conductivity or Seebeck coefficient. Those are of the electrons alone, and count the undoped crystal's own among them.", "The values without an axis are for grains of all orientations side by side.", "While one sign of carrier conducts, the coefficient depends on how the relaxation time changes with energy, and not on its length. The second set of values has scattering in proportion to the density of states, which in doped crystals missed measurements by more, nearly always falling short, and sometimes had the wrong sign.", "The highest power factor is sought among the dopings of 10¹⁷ to 10²¹ per cm³ that give the coefficient the carriers' own sign, and leave the Fermi level within 0.5 eV of the gap.", "Doping only moves the Fermi level in the static crystal's bands, which is crude at 10²¹ per cm³. Phonon drag and polarons are left out, and whether the crystal can be so doped or so heated isn't calculated.", "The remaining notes are on the crystal's structure and ground state.", "The gap in r²SCAN+rVV10 is typically 20 to 30% too narrow, by our tests.", "With spin–orbit coupling a gap in r²SCAN+rVV10 is usually too narrow, so it needn't be nearer the real one than the gap without."], "caution": "Some of these results are doubtful; see the notes after them.", "values": {"net_doping_per_cm3": [1e+18, 1e+19, 1e+20, 1e+21], "seebeck_coefficient_microvolt_per_K": {"300 K": [-602, -405, -216, -57], "600 K": [-679, -481, -284, -92], "900 K": [-686, -514, -316, -117]}, "seebeck_coefficient_with_scattering_by_density_of_states_microvolt_per_K": {"300 K": [-442, -247, -83, -35], "600 K": [-587, -390, -201, -69], "900 K": [-628, -458, -264, -98]}, "seebeck_coefficient_by_axis_microvolt_per_K": {"a": {"300 K": [-600, -403, -216, -68], "600 K": [-684, -486, -289, -98], "900 K": [-689, -518, -320, -121]}, "c": {"300 K": [-605, -408, -216, -42], "600 K": [-674, -475, -278, -83], "900 K": [-682, -508, -310, -112]}}, "conductivity_over_relaxation_time_1e18_per_ohm_m_s": {"300 K": [0.026, 0.25, 2.3, 13], "600 K": [0.015, 0.15, 1.5, 11], "900 K": [0.012, 0.11, 1.1, 8.7]}, "conductivity_over_relaxation_time_by_axis_1e18_per_ohm_m_s": {"a": {"300 K": [0.022, 0.22, 1.9, 12], "600 K": [0.013, 0.13, 1.3, 9.5], "900 K": [0.01, 0.1, 0.98, 7.8]}, "c": {"300 K": [0.034, 0.33, 3.0, 17], "600 K": [0.02, 0.2, 1.9, 13], "900 K": [0.015, 0.14, 1.4, 10]}}, "undoped_seebeck_coefficient_microvolt_per_K": {"600 K": -355, "900 K": -237}, "undoped_seebeck_coefficient_with_scattering_by_density_of_states_microvolt_per_K": {"600 K": -401, "900 K": -160}, "undoped_seebeck_coefficient_by_axis_microvolt_per_K": {"a": {"600 K": -344, "900 K": -216}, "c": {"600 K": -370, "900 K": -269}}, "undoped_conductivity_over_relaxation_time_1e18_per_ohm_m_s": {"600 K": 3.5e-05, "900 K": 0.0029}, "undoped_conductivity_over_relaxation_time_by_axis_1e18_per_ohm_m_s": {"a": {"600 K": 3e-05, "900 K": 0.0026}, "c": {"600 K": 4.4e-05, "900 K": 0.0035}}, "undoped_carriers_of_each_sign_per_cm3": {"600 K": 1400000000000000.0, "900 K": 1.6e+17}, "fermi_level_above_the_conduction_band_bottom_eV": {"300 K": [-0.11, -0.05, 0.02, 0.12], "600 K": [-0.29, -0.17, -0.05, 0.1], "900 K": [-0.5, -0.32, -0.14, 0.08]}, "conductivity_mass_in_electron_masses": {"300 K": [1.1, 1.1, 1.2, 2.1], "600 K": [1.8, 1.8, 1.9, 2.7], "900 K": [2.5, 2.5, 2.5, 3.2]}, "seebeck_mass_in_electron_masses": {"300 K": [2.3, 2.3, 2.4, 1.9], "600 K": [2.1, 2.1, 2.1, 1.6], "900 K": [1.8, 1.8, 1.8, 1.5]}, "highest_power_factor_over_relaxation_time_1e10_W_per_m_K2_s": {"300 K": 11, "600 K": 15, "900 K": 16}, "doping_at_that_power_factor_per_cm3": {"300 K": 2e+20, "600 K": 3e+20, "900 K": 4e+20}, "seebeck_coefficient_at_that_power_factor_microvolt_per_K": {"300 K": -175, "600 K": -190, "900 K": -193}, "gap_of_these_bands_eV": 1.26}, "structure": {"cell": {"a": 14.998, "c": 19.016}, "sites": [["In", "6c", 0, 0, 0.073], ["In", "18f", -0.001, 0.5789, 0.2512], ["In", "18f", 0.0833, 0.8884, 0.2699], ["Te", "6c", 0, 0, 0.3362], ["Te", "9d", 0.402, 0, 0], ["Te", "9e", 0.8366, 0, 0.5], ["Te", "18f", 0.0297, 0.5642, 0.398], ["Te", "18f", 0.0444, 0.1933, 0.1299]], "relaxed_in": "r²SCAN+rVV10", "starting_structure": "a measured one from the Crystallography Open Database"}, "ground_state": {"method": "r²SCAN+rVV10", "program": "dft", "energy_above_hull_meV_per_atom": 0, "magnetic_order": "none"}, "notes_on_the_results": {"notes": ["The undoped crystal's own electrons and holes change the coefficient by 10 μV/K or more up to 10¹⁸ per cm³ at 900 K, and the second set's often at heavier doping and lower temperature too. Those values hang on the gap, and on giving electrons and holes the same relaxation time. r²SCAN usually makes a gap too narrow. In the DFT code and without spin–orbit coupling, HSE06 gives these bands a gap of 1.72 eV.", "The bands have a gap of 1.26 eV, against a gap of 1.37 eV without spin–orbit coupling.", "Within 0.3 eV of their bottom, the conduction bands have minima at Γ (one valley), at a point near k = (0, 0.56, 0.19) (6 valleys, in one spin–orbit branch, 0.02 eV higher), at a point near k = (0, 0, 0.5) (2 valleys, in one spin–orbit branch, 0.03 eV higher), at the zone-boundary point k = (0.5, 0, 0.5) (one valley, in one spin–orbit branch, 0.06 eV higher) and further off at other points. Here k is in the reciprocal axes of the conventional cell. Valleys with a barrier of under 15 meV between them count as one. Where the coupling parts the spins, a valley that is named for a point may lie beside it. Where two bands cross, the interpolation can make the crossing look like a valley.", "The sums count the calculated bands' states within 1.2 eV of the band edges, with BoltzTraP2's limit on the Fermi function's argument (fd._FD_XMAX) set to 60. For the second set, our script finds the mean squared velocity at each energy in bins of 0.005 meV, on up to eight randomly shifted k-meshes.", "BoltzTraP2 interpolated the bands from 481 k-points that symmetry leaves distinct, and misses further points near the edges by about 1 meV. The crystal's lattice planes lie up to 10.7 Å apart, so each k-point near a band edge was put on a line of 16 across the zone, at right angles to those planes. As a check, the sums were repeated with lines of half as many, with other random shifts. That changes the given tables of Seebeck coefficients and conductivities by 2% or less, with a coefficient's size taken as at least 86 μV/K and at most 500.", "The undoped values hang on the gap, and the coefficient above all on the assumption that electrons and holes have the same relaxation time. At 600 K they hold only for a perfect crystal, since a real one's defects can outnumber so few carriers. At 300 K so few carriers cross the gap that they aren't given.", "The remaining notes are on the crystal's structure and ground state.", "The ground state's band edges weren't searched for again with spin–orbit coupling, so its gap with that may be too wide."]}, "run_times": {"this_property": ["r²SCAN single point, 2 runs (34 atoms): 18 s (3×3×3 k-mesh) and 24 s (32 k-points) on 16 vCPUs.", "r²SCAN single point with band energies, 3 runs (34 atoms, 3×3×3 k-mesh): from 35 s (bands at 15 k-points) to 56 s (bands at 32 k-points) on 16 vCPUs (AMD EPYC), summing to 2.1 min.", "r²SCAN+SOC single point with band energies, 4 runs (34 atoms, 3×3×3 k-mesh): from 2.1 min (bands at 11 k-points) to 9.5 min (bands at 80 k-points) on 16 vCPUs (AMD EPYC), summing to 21 min.", "r²SCAN+SOC single point with band energies, 5 runs (34 atoms, 3×3×3 k-mesh): from 9.3 min (bands at 72 k-points) to 22 min (bands at 73 k-points) on 16 vCPUs (Intel Xeon), summing to 81 min.", "BoltzTraP2, band interpolation and Boltzmann transport, 2 runs (34 atoms, 46 bands): 23 s (278 irreducible k-points) and 25 s (481 irreducible k-points) on 4 vCPUs (Intel Xeon).", "BoltzTraP2, band interpolation and search for valleys (34 atoms, 46 bands, 125 irreducible k-points): 4 s on 4 vCPUs (AMD EPYC).", "Together these used 28 vCPU-hours."]}}